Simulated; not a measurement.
{"formula": "La8FeSn2", "space_group": "C2/m", "property": "magnetic ground state among collinear orders", "method": {"name": "r²SCAN", "program": "dft", "known_error": "On metals of V to Ni other than oxides and halides in our tests, it told rightly whether a magnet has a net moment or is an antiferromagnet in 82 of 96, made strong magnets' net moments 14% too large on average, and gave moments to 13 of 22 that have no magnetic order. Its competing phases and elements may have used any of our builds. Put on one zero, their energies agreed within 0.13 meV per atom in nine of ten, but about one magnetic run in fifty ended in another state."}, "notes": ["The moments are spins alone, and a site's is that within a sphere whose radius is about 0.4 of its atom's shortest bond.", "A label such as La1 counts that element's sites, in the structure's order.", "The values with spin–orbit coupling rest on a further run, with no atom moved and the spins started along c. All the others leave it out.", "Moments that are too large can reverse the polarisation's sign, as they do in iron.", "r²SCAN puts the magnetic metals Cr, Fe and Co too low in energy beside many of their compounds, so one that has been made can seem unstable, most of all where that element is among its competing phases.", "In our tests r²SCAN made most magnetic metals' net moments too large, a few by over half. A weak moment can be several times too large, and even a large one may not be real."], "caution": "Some of these results are doubtful; see the notes after them.", "structure": {"cell": {"a": 18.837, "b": 5.654, "c": 6.846, "beta": 109.4}, "sites": [["La", "4i", 0.0843, 0, 0.7825], ["La", "4i", 0.1458, 0, 0.3584], ["La", "4i", 0.2812, 0, 0.8238], ["La", "4i", 0.4986, 0, 0.7811], ["Fe", "2a", 0, 0, 0], ["Sn", "4i", 0.3311, 0, 0.351]], "relaxed_in": "r²SCAN", "starting_structure": "a calculated one from the Alexandria database"}, "values": {"magnetic_order": "ferromagnetic", "kind_of_order_is_decided_in_this_method": false, "net_moment_μB_per_formula_unit": 1.41, "magnetisation_T": 0.048, "site_moments_μB": {"La1": -0.04, "La2": -0.05, "La3": 0.09, "Fe": 1.57}, "spin_polarisation_at_fermi_level_percent": -19, "with_spin_orbit": {"sizes_of_spin_moments_μB": {"Fe": 1.56}, "net_spin_moment_μB_per_formula_unit": 1.58}, "without_it_on_the_same_k_points": {"sizes_of_spin_moments_μB": {"Fe": 1.57}, "net_spin_moment_μB_per_formula_unit": 1.58}, "list_of_orders": [{"order": "parallel spins", "energy_meV_per_magnetic_atom": 0}, {"order": "spins opposed in none of the Fe–Fe pairs at 5.65 Å, all at 6.85 Å and none at 9.83 Å", "energy_meV_per_magnetic_atom": 3.2}, {"order": "spins opposed in half of the Fe–Fe pairs at 5.65 Å, none at 6.85 Å and 1/4 at 9.83 Å", "energy_meV_per_magnetic_atom": 5.7}, {"order": "spins opposed in all of the Fe–Fe pairs at 5.65 Å, none at 6.85 Å and half at 9.83 Å", "energy_meV_per_magnetic_atom": 10.9}]}, "ground_state": {"method": "r²SCAN", "program": "dft", "energy_above_hull_meV_per_atom": 74}, "notes_on_the_results": {"notes": ["By their coarse meshes of k-points, the list's energies can be several meV off.", "The polarisation is averaged over about 0.1 eV, and is negative since it favours the minority spin.", "The magnetic order is undecided, since the lowest states are too close to rank with confidence. One of them has opposed spins and no net moment, and the values are for another.", "This is the lowest state found from 12 collinear starts. The list's distances and energies, per Fe, are from rougher runs with fewer k-points, on the structure relaxed from parallel spins. With the two compared states relaxed and with the full k-points, the best other state lies 1.0 meV per Fe higher. The list leaves out further states, from +14.7 up."]}}